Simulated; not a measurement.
{"material": "amorphous SiO₂/largely crystalline HfO₂ with an oxide layer of 75% In and 25% Ca", "family": "dipole layers between amorphous silica and largely crystalline hafnia", "design": {"dopant": "Ca", "codopant": "In", "share": 75}, "added_cations_1e14_per_cm2": {"Ca": 1.81, "In": 5.44}, "method": "Learned potentials made this structure. NEP89 quenched the two films, and PET-MAD relaxed them, and then, with every mass set to 25 u, melted the middle of the stack at 5000 K, held it at 3200 K for 4.5 ps, cooled it to 1400 K in 9 ps and then to 100 K, and relaxed it. r²SCAN at 500 eV (PAW, Γ point, dipole correction) then relaxed it for up to 12 steps, towards 0.12 eV/Å. Atoms tagged 0 stayed where the potentials put them, and those tagged 2 moved as one body. The undoped stacks' and crystalline oxides' values were calculated beforehand in the DFT code, with the same PAW files. A threshold shift is the vacuum step of a blank, which is the same stack with a layer of HfO₂, less this stack's.", "check_against_measurements": "This method missed its check: for six elements, differences between mean shifts were 0.32 V off, where 0.25 was allowed and predicting no change gives 0.44. That supports a large change's direction, and not its size. The other quantities are unchecked. No measured shift was compared for Ca. No measured shift was compared for In.", "limits": "There is no silicon channel, gate metal or fixed charge, and the layer was put at the interface by hand. The potentials have no explicit long-range electrostatics. PET-MAD's energies favour large dipoles more than r²SCAN's do, so it probably exaggerates differences between layers. The slab's free faces can set its gap. The melt's height is fixed by an assumed volume for each oxide, which the added thickness mostly repeats.", "note": "This is one small glass. Its step scatters from glass to glass by 0.6 to 1.2 V, depending on the layer, so only the mean of many is a prediction. A state's shares are as the DFT code divides it among the atoms, and another division would give other shares.", "zero_of_the_shifts": "The blank only adds HfO₂ to HfO₂, which should shift nothing, yet its vacuum step lies 0.26 ± 0.05 V from that of the stack with no layer, for an unknown cause. So the zero of these shifts is unsure by about that much, and those from the blank were mostly more negative than the measured ones.", "threshold_shift_of_all_cells_V": {"mean": -0.485, "standard_error": 0.079, "cells": 127, "mean_from_the_stack_with_no_layer": -0.219}, "r2SCAN": {"vacuum_step_hafnia_less_silica_eV": -0.667, "slab_gap_eV": 2.96, "highest_filled_state_shares": {"O": 0.94, "Si": 0.0, "Hf": 0.04, "In": 0.01, "Ca": 0.01}, "lowest_empty_state_shares": {"O": 0.53, "Si": 0.02, "Hf": 0.07, "In": 0.37, "Ca": 0.01}, "threshold_shift_V": -1.023, "largest_force_left_eV_per_angstrom": 1.209, "dopants": {"Ca": {"effective_coordination_number": 4.32, "oxygen_bond_angstrom": 2.294, "share_of_its_oxygens_on_Si": 0.38, "share_of_its_oxygens_on_Hf": 0.62}, "In": {"effective_coordination_number": 4.36, "oxygen_bond_angstrom": 2.089, "share_of_its_oxygens_on_Si": 0.23, "share_of_its_oxygens_on_Hf": 0.82}}, "Si_O_Si_bridges": 45, "oxygens_on_one_Si": 6, "O_O_bonds": 0}, "structure_from_the_learned_potentials": {"cell_angstrom": [10.5, 10.5, 29.0], "elements": "O O O O O O O O O Si O O Si Si O Si Si Si O O O O O O O Si O O O O O Si O O O O O O O O O O Si Si Si O Si O O O Si O O O Si Si O O Si Si Si O Si O Si Si O O Si O Si Si O Hf O O O O O O O Hf Hf O O O Hf Hf O Hf O O O Hf Hf O Hf O O O Hf O O O O O O Hf O O O O Hf O O Hf O Hf Hf O O O O Hf O Hf O O O O O Hf O Hf Hf O Hf Hf O Hf O Hf O O O In O O O Ca O O Ca In O O In In O O In O In", "tags": "1001000100101011101011011101100011011110001100100000001011101111101100002221211212211121211222111111121212112122211111221221121112222212212221221111111111111111111", "positions_angstrom": [[2.946, 2.843, 10.204], [7.977, 2.748, 6.929], [0.426, 9.484, 7.512], [2.604, 9.84, 12.502], [2.584, 2.646, 5.802], [4.185, 0.449, 6.263], [9.515, 9.741, 5.325], [1.646, 5.644, 9.996], [2.039, 4.202, 7.828], [7.746, 1.691, 8.125], [0.065, 10.133, 12.327], [6.371, 1.012, 7.668], [2.667, 1.378, 9.536], [0.568, 9.525, 5.885], [6.201, 3.149, 14.412], [5.358, 5.209, 9.699], [1.815, 5.648, 11.628], [9.56, 9.828, 8.299], [5.768, 9.248, 10.655], [1.297, 8.131, 5.388], [8.412, 6.214, 10.22], [4.09, 0.613, 9.712], [8.597, 4.931, 5.688], [9.416, 7.938, 11.936], [7.542, 1.979, 9.705], [3.849, 3.468, 11.414], [0.085, 3.268, 6.3], [8.281, 5.535, 12.752], [5.64, 6.603, 10.464], [8.351, 9.051, 7.544], [9.152, 0.88, 8.129], [5.559, 10.349, 6.921], [4.283, 2.451, 12.6], [0.734, 4.932, 12.572], [2.138, 6.81, 7.564], [1.55, 0.762, 10.54], [9.784, 9.357, 9.805], [6.899, 2.09, 12.2], [3.161, 4.807, 12.005], [9.245, 4.48, 8.272], [2.243, 1.184, 7.954], [7.773, 6.522, 7.639], [8.298, 6.763, 11.771], [3.002, 8.424, 11.79], [9.147, 3.828, 6.763], [1.614, 5.299, 5.505], [5.736, 2.067, 13.312], [8.038, 7.598, 5.302], [1.598, 0.23, 5.552], [6.657, 4.666, 8.899], [1.607, 3.85, 6.31], [4.051, 5.562, 8.822], [10.165, 6.702, 6.668], [6.602, 9.758, 5.781], [8.026, 1.567, 11.194], [1.216, 6.734, 6.228], [3.097, 2.871, 15.597], [4.408, 7.935, 12.475], [4.572, 9.583, 9.617], [2.69, 1.112, 6.385], [5.684, 7.85, 11.475], [1.946, 7.235, 12.018], [9.477, 9.454, 11.372], [3.322, 8.657, 10.185], [1.415, 0.499, 12.154], [8.066, 5.465, 8.819], [5.201, 3.998, 10.74], [8.17, 10.44, 11.544], [8.619, 6.443, 6.266], [5.19, 9.317, 8.153], [2.451, 5.576, 8.576], [8.099, 9.102, 5.932], [5.634, 3.922, 21.88], [4.164, 7.422, 23.268], [2.868, 2.175, 23.643], [1.119, 9.195, 20.06], [5.311, 9.172, 23.693], [4.114, 3.671, 17.839], [9.704, 3.954, 14.723], [8.164, 3.923, 21.69], [3.218, 0.335, 16.734], [6.75, 5.672, 22.171], [1.5, 2.175, 22.168], [6.481, 7.351, 18.069], [9.307, 5.743, 19.665], [9.255, 3.79, 18.078], [1.501, 9.174, 22.166], [8.8, 3.068, 16.226], [0.062, 2.172, 23.694], [10.277, 0.238, 19.669], [4.377, 5.623, 16.022], [2.869, 9.176, 23.64], [2.868, 5.678, 23.642], [4.164, 0.422, 23.27], [7.869, 5.511, 18.266], [8.904, 6.589, 17.04], [0.169, 4.073, 19.514], [0.495, 2.141, 20.066], [1.116, 9.25, 16.047], [9.057, 0.551, 18.078], [2.552, 2.131, 17.586], [2.914, 7.424, 21.683], [1.23, 7.343, 18.066], [5.309, 5.671, 23.693], [0.519, 2.24, 16.324], [8.118, 5.675, 23.647], [6.097, 2.227, 20.077], [5.269, 0.429, 19.528], [0.384, 3.924, 21.881], [6.572, 8.822, 15.836], [0.385, 7.424, 21.88], [0.062, 9.174, 23.693], [9.415, 7.423, 23.273], [1.4, 5.717, 15.828], [6.42, 9.164, 20.111], [2.796, 5.744, 17.445], [3.934, 6.007, 19.14], [0.044, 7.377, 19.705], [4.163, 3.921, 23.271], [8.164, 0.423, 21.689], [7.103, 4.145, 16.871], [8.12, 2.175, 23.648], [8.166, 7.422, 21.689], [10.262, 0.295, 16.455], [6.428, 5.574, 19.963], [6.751, 2.174, 22.173], [1.257, 5.693, 20.144], [6.341, 0.153, 17.923], [4.021, 9.08, 19.169], [2.914, 0.424, 21.684], [5.636, 0.424, 21.881], [9.417, 0.422, 23.272], [0.385, 0.423, 21.877], [1.499, 5.675, 22.167], [2.49, 9.288, 17.805], [5.311, 2.172, 23.698], [6.752, 9.173, 22.17], [7.666, 9.204, 17.689], [5.638, 7.422, 21.88], [9.414, 3.923, 23.275], [8.12, 9.176, 23.646], [5.218, 7.483, 19.691], [2.911, 3.924, 21.686], [0.061, 5.674, 23.696], [1.097, 0.403, 18.14], [5.161, 3.726, 16.028], [8.662, 1.262, 15.455], [1.63, 4.033, 18.134], [9.04, 9.175, 16.128], [3.308, 0.683, 14.509], [9.188, 8.785, 19.156], [3.584, 1.474, 19.141], [7.499, 10.069, 14.323], [4.889, 3.961, 19.755], [9.416, 2.289, 11.547], [5.521, 0.614, 13.947], [9.445, 3.932, 12.665], [1.311, 3.78, 14.921], [3.392, 7.744, 16.882], [7.029, 7.685, 12.31], [0.084, 7.41, 16.194], [1.572, 1.625, 13.264], [5.276, 7.424, 16.151]]}, "structure_after_r2SCAN": {"cell_angstrom": [10.5, 10.5, 29.0], "elements": "O O O O O O O O O Si O O Si Si O Si Si Si O O O O O O O Si O O O O O Si O O O O O O O O O O Si Si Si O Si O O O Si O O O Si Si O O Si Si Si O Si O Si Si O O Si O Si Si O Hf O O O O O O O Hf Hf O O O Hf Hf O Hf O O O Hf Hf O Hf O O O Hf O O O O O O Hf O O O O Hf O O Hf O Hf Hf O O O O Hf O Hf O O O O O Hf O Hf Hf O Hf Hf O Hf O Hf O O O In O O O Ca O O Ca In O O In In O O In O In", "tags": "1001000100101011101011011101100011011110001100100000001011101111101100002221211212211121211222111111121212112122211111221221121112222212212221221111111111111111111", "positions_angstrom": [[3.019, 2.8, 10.232], [7.977, 2.748, 6.929], [0.426, 9.484, 7.512], [2.514, 9.754, 12.35], [2.584, 2.646, 5.802], [4.185, 0.449, 6.263], [9.515, 9.741, 5.325], [1.645, 5.631, 9.958], [2.039, 4.202, 7.828], [7.746, 1.691, 8.125], [0.002, 10.143, 12.292], [6.371, 1.012, 7.668], [2.669, 1.372, 9.53], [0.568, 9.525, 5.885], [6.268, 2.599, 14.551], [5.359, 5.24, 9.694], [1.676, 5.601, 11.582], [9.56, 9.828, 8.299], [5.732, 9.269, 10.672], [1.297, 8.131, 5.388], [8.406, 6.184, 10.24], [4.068, 0.576, 9.72], [8.597, 4.931, 5.688], [9.338, 7.941, 11.952], [7.479, 1.995, 9.684], [3.824, 3.461, 11.501], [0.085, 3.268, 6.3], [8.204, 5.488, 12.791], [5.686, 6.68, 10.349], [8.351, 9.051, 7.544], [9.152, 0.88, 8.129], [5.559, 10.349, 6.921], [4.407, 2.458, 12.652], [0.347, 5.141, 12.266], [2.138, 6.81, 7.564], [1.501, 0.749, 10.457], [9.801, 9.3, 9.785], [6.958, 2.096, 12.199], [2.899, 4.645, 12.104], [9.245, 4.48, 8.272], [2.243, 1.184, 7.954], [7.773, 6.522, 7.639], [8.282, 6.711, 11.798], [2.953, 8.34, 11.669], [9.147, 3.828, 6.763], [1.614, 5.299, 5.505], [5.769, 1.79, 13.246], [8.038, 7.598, 5.302], [1.598, 0.23, 5.552], [6.657, 4.666, 8.899], [1.607, 3.85, 6.31], [4.051, 5.562, 8.822], [10.165, 6.702, 6.668], [6.602, 9.758, 5.781], [8.03, 1.531, 11.138], [1.216, 6.734, 6.228], [3.038, 1.87, 15.484], [4.354, 7.888, 12.397], [4.556, 9.557, 9.602], [2.69, 1.112, 6.385], [5.672, 7.849, 11.441], [1.916, 7.174, 11.971], [9.429, 9.434, 11.34], [3.311, 8.583, 10.085], [1.362, 0.461, 12.055], [8.066, 5.465, 8.819], [5.128, 4.168, 10.864], [8.12, 10.407, 11.404], [8.619, 6.443, 6.266], [5.19, 9.317, 8.153], [2.451, 5.576, 8.576], [8.099, 9.102, 5.932], [5.502, 2.879, 21.674], [4.032, 6.38, 23.061], [2.737, 1.133, 23.436], [0.867, 8.166, 19.861], [5.179, 8.129, 23.487], [3.844, 2.391, 17.837], [9.46, 3.152, 14.531], [8.032, 2.881, 21.484], [2.894, -0.741, 16.5], [6.619, 4.629, 21.964], [1.368, 1.132, 21.961], [6.157, 6.394, 17.87], [9.033, 4.727, 19.391], [8.962, 2.865, 17.614], [1.369, 8.131, 21.959], [8.092, 2.433, 15.816], [-0.07, 1.129, 23.488], [9.935, -0.779, 19.539], [3.93, 4.695, 15.972], [2.738, 8.134, 23.434], [2.736, 4.635, 23.435], [4.032, -0.621, 23.064], [7.549, 4.704, 18.047], [8.513, 5.61, 16.611], [-0.191, 3.04, 19.188], [0.005, 1.152, 19.887], [0.624, 8.274, 16.035], [8.64, -0.465, 18.025], [2.288, 1.069, 17.367], [2.782, 6.381, 21.476], [0.842, 6.278, 17.902], [5.177, 4.629, 23.486], [0.629, 1.009, 15.932], [7.987, 4.632, 23.44], [5.767, 1.161, 19.92], [4.924, -0.614, 19.419], [0.252, 2.882, 21.674], [6.001, 8.024, 15.683], [0.253, 6.382, 21.674], [-0.069, 8.131, 23.487], [9.283, 6.381, 23.066], [1.101, 4.694, 15.651], [6.197, 8.144, 19.895], [2.34, 4.858, 17.391], [3.734, 4.939, 18.928], [-0.253, 6.354, 19.579], [4.031, 2.878, 23.064], [8.033, -0.619, 21.482], [6.575, 3.366, 16.959], [7.989, 1.133, 23.441], [8.034, 6.38, 21.482], [9.869, -0.565, 16.365], [6.231, 4.616, 19.817], [6.62, 1.131, 21.966], [0.995, 4.621, 19.906], [5.927, -0.772, 17.769], [3.74, 7.984, 19.044], [2.782, -0.619, 21.478], [5.504, -0.619, 21.674], [9.285, -0.62, 23.065], [0.254, -0.619, 21.67], [1.368, 4.632, 21.96], [2.15, 8.379, 17.736], [5.179, 1.13, 23.491], [6.62, 8.13, 21.964], [7.284, 8.325, 17.545], [5.506, 6.38, 21.673], [9.282, 2.88, 23.068], [7.988, 8.133, 23.439], [4.936, 6.463, 19.553], [2.78, 2.881, 21.48], [-0.07, 4.631, 23.489], [0.704, -0.548, 18.013], [4.792, 2.858, 16.032], [8.335, 0.539, 15.392], [1.305, 2.97, 17.861], [8.514, 8.432, 15.93], [3.359, -0.134, 14.439], [8.904, 7.71, 18.934], [3.088, 0.108, 18.936], [7.143, 9.287, 14.313], [4.767, 3.0, 19.551], [9.437, 2.251, 11.399], [5.468, 0.311, 13.698], [9.352, 3.841, 12.623], [1.084, 2.726, 14.856], [2.953, 6.809, 16.789], [6.974, 7.629, 12.336], [-0.226, 6.404, 15.987], [1.606, 1.614, 13.105], [4.836, 6.516, 16.024]]}, "run_times": ["melt and quench of 2 cells with the learned potential PET-MAD, 64 runs (163 atoms): 2,152 to 5,158 s each on 4 vCPUs (AMD EPYC, Intel Xeon).", "r²SCAN relaxation, 127 runs (163 atoms): 127 to 1,056 s each on 16 vCPUs (AMD EPYC, Intel Xeon).", "HSE06 single point, 4 runs (163 atoms): 449 to 488 s each on 16 vCPUs (AMD EPYC)."]}